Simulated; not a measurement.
{"formula": "CoNpF6", "space_group": "C2/m", "property": "magnetic ground state among collinear orders", "method": {"name": "r²SCAN+U (U = 2.3 eV on Co)", "program": "dft", "known_error": "On oxides and halides with a U in our tests, it told rightly whether a magnet has a net moment or is an antiferromagnet in 158 of 184, missed measured ordered moments by 0.3 μB on average, and gave an order to 10 of 11 that really have none."}, "notes": ["The moments are spins alone, and a site's is that within a sphere whose radius is about 0.4 of its atom's shortest bond.", "The values with spin–orbit coupling rest on a further run, with no atom moved and the spins started along c. All the others leave it out. A small change in an actinide's spin doesn't show that the coupling matters little.", "A partly filled 5f shell has several states in r²SCAN, and a calculation can end in one that is up to 0.1 eV per atom above the lowest, with another gap and another ranking of the magnetic orders. An order of the 5f electrons can distort a crystal far more here than it really does: in our tests it strained a cubic one by 3.5%.", "The moments on neptunium are the spins alone, without the orbital moment, which opposes the spin and is usually as large or larger. The real moments on neptunium, and their order, may be quite different, or they may vanish.", "r²SCAN puts the filled 5f levels of neptunium too high and the empty ones too low, so the real gap may be much wider than r²SCAN's, as it was by 1.5 to 2 eV in our tests of three dioxides.", "With spin–orbit coupling a gap in r²SCAN+U is usually too narrow, so it needn't be nearer the real one than the gap without."], "caution": "Some of these results are doubtful; see the notes after them.", "structure": {"cell": {"a": 9.812, "b": 5.966, "c": 5.687, "beta": 124.62}, "sites": [["Co", "2a", 0, 0, 0], ["Np", "2d", 0, 0.5, 0.5], ["F", "4i", 0.24, 0, 0.3453], ["F", "8j", 0.0496, 0.2429, 0.8095]], "relaxed_in": "r²SCAN+U (U = 2.3 eV on Co)", "starting_structure": "a calculated one from the Alexandria database"}, "values": {"magnetic_order": "antiferromagnetic", "kind_of_order_is_decided_in_this_method": false, "net_moment_μB_per_formula_unit": 0.0, "site_moments_μB": {"Co": [2.65, -2.65], "Np": [2.59, -2.59]}, "with_spin_orbit": {"sizes_of_spin_moments_μB": {"Co": 2.64, "Np": 2.46}}, "without_it_on_the_same_k_points": {"sizes_of_spin_moments_μB": {"Co": 2.65, "Np": 2.59}}, "list_of_orders_from_another_structure_or_filling": [{"order": "parallel spins", "energy_meV_per_magnetic_atom": 0}, {"order": "spins opposed in 1/6 of the Co–Np pairs at 4.20 Å and 1/3 of the Co–Co pairs at 5.91 Å", "energy_meV_per_magnetic_atom": 102}, {"order": "the ground state's order (spins opposed in 1/3 of the Co–Np pairs at 4.20 Å and 2/3 of the Co–Co pairs at 5.91 Å)", "energy_meV_per_magnetic_atom": 104}, {"order": "Co opposed to Np (spins opposed in all of the Co–Np pairs at 4.20 Å and none of the Co–Co pairs at 5.91 Å)", "energy_meV_per_magnetic_atom": 111}]}, "ground_state": {"method": "r²SCAN+U", "program": "dft", "energy_above_hull_meV_per_atom": 47}, "notes_on_the_results": {"notes": ["By their coarse meshes of k-points, the list's energies can be several meV off.", "The runs in the list of orders had another structure, spin state or filling of the orbitals than the ground state, so their energies don't measure the coupling of its spins.", "The crystal's relaxation began in space group Fm-3m with 8 atoms in the primitive cell, and didn't keep that symmetry.", "The magnetic order is undecided, since the states that were compared may fill their orbitals differently. The values are for the one that ends lowest. Spins are opposed in all of the Co–Np pairs at 4.04 Å and in none at 4.12 Å. The spins form alternating (100) layers, 4.0 Å apart. The pairs that F bridges at over 140° are Co–F–Np at 4.04 Å (147°), all opposed; and Co–F–Np at 4.12 Å (158°), all parallel.", "This is the lowest state found from ten collinear starts. The list's distances and energies, per Co or Np atom, are from rougher runs with fewer k-points, on the structure relaxed from parallel spins. The list leaves out further states, from +104 up.", "The electrons with a U may settle in several states, and this is the lowest that a search found in this cell. The orbitals with a U have less symmetry than the starting structure, and the atoms were free to follow. A second search, in the final magnetic order, lowered the energy by 4 meV per atom, so the magnetic orders were ranked with other orbitals, and the ranking is in doubt."]}}